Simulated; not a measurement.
{"formula": "YMoO4", "space_group": "C2/c", "property": "electric field gradients and quadrupole couplings", "method": {"name": "r²SCAN+U (U = 2.7 eV on Mo)", "program": "dft", "known_error": "In our tests on 74 crystals, none a known magnet or with a U, 83 quadrupole couplings lay typically 10% from the measured ones, but small ones can be far off, and in four salts with nearly degenerate d orbitals Fe's Mössbauer splittings were mostly 1.6 to 3 times too large."}, "notes": ["The gradients are for atoms at rest. Vzz is the tensor's principal value of largest size. A coupling is the size of eQVzz/h, for the isotope's tabulated quadrupole moment Q (Stone, IAEA, INDC(NDS)-0833, 2021). A site's number counts its element's sites in the structure's order.", "The gradients are those of the magnetic state, whose order, uneven filling of the orbitals or slight distortion can give a site a gradient or an asymmetry that the structure's symmetry forbids. Where it makes a site's atoms differ, the largest is given. An NQR line leaves out the hyperfine field of that order, which would split it.", "The remaining notes are on the crystal's structure and ground state.", "The gap in r²SCAN+U may be too narrow, but a U on Mo or W can also open a gap in a crystal that is really a metal.", "r²SCAN+U can choose the wrong magnetic order, or give one to a crystal that really has none.", "A U can give moments to a compound with one d electron that really has none, as it does the metal SrVO₃, and VO₂, whose ions really pair."], "caution": "Some of these results are doubtful; see the notes after them.", "structure": {"cell": {"a": 6.959, "b": 10.999, "c": 5.062, "beta": 131}, "sites": [["Y", "4e", 0, 0.1317, 0.25], ["Mo", "4e", 0, 0.6005, 0.25], ["O", "8f", 0.1472, 0.2936, 0.6431], ["O", "8f", 0.2421, 0.4663, 0.2065]], "relaxed_in": "r²SCAN+U (U = 2.7 eV on Mo)", "starting_structure": "a calculated one from the Alexandria database"}, "values": {"sites": {"Y": {"Vzz_1e21_V_per_m2": -3.91, "asymmetry": 0.92}, "Mo": {"Vzz_1e21_V_per_m2": 2.58, "asymmetry": 0.64, "isotope": "95Mo", "quadrupole_coupling_size_MHz": 1.37, "highest_NQR_line_MHz": 0.386}, "O1": {"Vzz_1e21_V_per_m2": -4.15, "asymmetry": 0.71, "Vzz_axis": "at 88° to its shortest bond (to Mo)", "isotope": "17O", "quadrupole_coupling_size_MHz": 2.57, "highest_NQR_line_MHz": 0.714}, "O2": {"Vzz_1e21_V_per_m2": 3.67, "asymmetry": 0.81, "Vzz_axis": "towards a neighbouring Mo", "isotope": "17O", "quadrupole_coupling_size_MHz": 2.27, "highest_NQR_line_MHz": 0.62}}}, "ground_state": {"method": "r²SCAN+U", "program": "dft", "energy_above_hull_meV_per_atom": 0, "magnetic_order": "antiferromagnetic"}, "notes_on_the_results": {"notes": ["By Löwdin's projections, O1's p orbital along the axis of Vzz holds 1.71 electrons, and the two across it 1.60 each on average; O2's p orbital along the axis of Vzz holds 1.57 electrons, and the two across it 1.70 each on average. These counts move charge from anions to cations, so they compare only between sites with like neighbours, and to about 0.03 electron. So small an imbalance says little about the gradient.", "Where the asymmetry is near 1, Vzz's sign and axis say little.", "The remaining notes are on the crystal's structure and ground state.", "The electrons with a U may settle in several states, and this is the lowest that a search found in this cell.", "A U works against bonds between atoms of Mo or W, and favours moments in their place: in our tests with r²SCAN, it removed the pairs of MoO₂'s measured structure, and took the real La₂Mo₂O₇ from 9 to 67 meV per atom above the hull. Here such atoms have moments and lie near enough to bond, so those moments, the structure and any gap may be false, and the crystal may seem more stable than it is."]}, "run_times": {"this_property": ["r²SCAN+U single point with electric field gradients (24 atoms, 144 k-points, spin-polarised): 43 s on 16 vCPUs (Intel Xeon).", "r²SCAN+U single point (24 atoms, 144 k-points, spin-polarised): 39 s on 16 vCPUs (AMD EPYC).", "Together these used 22 vCPU-minutes."]}}